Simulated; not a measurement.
{"formula": "Na2Te2O7", "space_group": "Imma", "property": "electric field gradients and quadrupole couplings", "method": {"name": "r²SCAN", "program": "dft", "known_error": "In our tests on 74 crystals, 83 quadrupole couplings of various elements lay typically 10% from the measured ones, and within 25% four times in five, though small ones can be far off."}, "notes": ["The gradients are for atoms at rest. Vzz is the tensor's principal value of largest size. A coupling is the size of eQVzz/h, for the isotope's tabulated quadrupole moment Q (Stone, IAEA, INDC(NDS)-0833, 2021). A site's number counts its element's sites in the structure's order.", "Spin–orbit coupling is left out, which can move the gradients at and beside Te. In our tests it moved some heavy elements' by next to nothing, and Bi's in Bi₂Se₃ by over half.", "The remaining notes are on the crystal's structure and ground state.", "The gap in r²SCAN is typically 20 to 30% too narrow, by our tests."], "values": {"sites": {"Na1": {"Vzz_1e21_V_per_m2": -1.75, "asymmetry": 0.74, "Vzz_axis": "towards a neighbouring O", "isotope": "23Na", "quadrupole_coupling_size_MHz": 4.41, "highest_NQR_line_MHz": 2.4}, "Na2": {"Vzz_1e21_V_per_m2": 1.27, "asymmetry": 0.03, "Vzz_axis": "at 80° to its shortest bond (to O)", "isotope": "23Na", "quadrupole_coupling_size_MHz": 3.21, "highest_NQR_line_MHz": 1.6}, "Te1": {"Vzz_1e21_V_per_m2": -41.8, "asymmetry": 0.11}, "Te2": {"Vzz_1e21_V_per_m2": 11.7, "asymmetry": 0.05}, "O1": {"Vzz_1e21_V_per_m2": 14.3, "asymmetry": 0.44, "isotope": "17O", "quadrupole_coupling_size_MHz": 8.88, "highest_NQR_line_MHz": 2.57}, "O2": {"Vzz_1e21_V_per_m2": 17.0, "asymmetry": 0.05, "isotope": "17O", "quadrupole_coupling_size_MHz": 10.5, "highest_NQR_line_MHz": 3.15}, "O3": {"Vzz_1e21_V_per_m2": 14.3, "asymmetry": 0.63, "isotope": "17O", "quadrupole_coupling_size_MHz": 8.87, "highest_NQR_line_MHz": 2.5}}}, "structure": {"cell": {"a": 7.251, "b": 10.124, "c": 7.46}, "sites": [["Na", "4a", 0, 0, 0], ["Na", "4c", 0.25, 0.25, 0.25], ["Te", "4b", 0, 0, 0.5], ["Te", "4d", 0.25, 0.25, 0.75], ["O", "4e", 0, 0.25, 0.8406], ["O", "8h", 0, 0.0815, 0.2816], ["O", "16j", 0.2069, 0.1208, 0.5689]], "relaxed_in": "r²SCAN", "starting_structure": "a calculated one from the Materials Project"}, "ground_state": {"method": "r²SCAN", "program": "dft", "energy_above_hull_meV_per_atom": 0, "magnetic_order": "none"}, "run_times": {"this_property": ["r²SCAN single point with electric field gradients (22 atoms, 5×5×5 k-mesh): 18 s on 4 vCPUs (AMD EPYC)."]}}